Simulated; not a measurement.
{"formula": "Ba2PdGaAl6", "space_group": "R-3m", "property": "relaxed structure and formation energy", "method": {"name": "r²SCAN", "program": "dft", "known_error": "On alloys and other crystals with few anions or none in our tests, it missed measured formation enthalpies by 0.05 eV per atom and volumes by 1.5% on average. Its competing phases and elements may have used any of our builds. Put on one zero, their energies agreed within 0.13 meV per atom in nine of ten, but about one magnetic run in fifty ended in another state."}, "notes": ["A learned potential took the relaxation's first steps, and DFT finished it. No distortion of lower symmetry was looked for, except any that an order of spins or orbitals brings, so the crystal may be unstable against one.", "The hull is built from a list of measured and predicted phases of these elements, in the same method. Most of those were relaxed by a learned potential and then loosely by DFT, which in a few left the potential's cell as it was.", "In our tests the cohesive energies of 22 transition metals missed by 0.4 eV per atom on average, and a compound carries its elements' errors in proportion.", "The states at the Fermi level are averaged over about 0.1 eV.", "Our list of phases has no other structure of this formula, so none was compared."], "values": {"formation_energy_eV_per_atom": -0.393, "energy_above_hull_meV_per_atom": 80, "cohesive_energy_eV_per_atom": 3.65, "band_gap_eV": 0.0, "states_at_fermi_level_per_eV_per_atom": 0.27, "unenhanced_sommerfeld_coefficient_mJ_per_K2_per_mol_of_atoms": 0.65, "density_g_per_cm3": 4.29, "volume_Å3_per_atom": 23.72, "magnetic_order": "none", "dimensions_of_bonding": 3, "is_polar": false, "nearest_neighbours_Å": {"Pd–Al": 2.47, "Ga–Al": 2.73, "Ba–Al": 3.61}, "neighbours": {"Ba": "12 Al (3 at 3.61, 6 at 3.69 and 3 at 3.77 Å), 1 Pd at 3.82 Å, 3 Ga at 3.88 Å and 3 Ba at 4.07 Å", "Pd": "6 Al at 2.47 Å and 2 Ba at 3.82 Å", "Ga": "6 Al at 2.73 Å and 6 Ba at 3.88 Å [icosahedron]", "Al": "1 Pd at 2.47 Å, 4 Al (2 at 2.61 and 2 at 2.87 Å), 1 Ga at 2.73 Å and 4 Ba (1 at 3.61, 2 at 3.69 and 1 at 3.77 Å)"}, "lowest_mixture_of_other_formulas": [{"formula": "BaPd2Al5", "space_group": "Immm", "share_of_atoms": 0.4, "formation_energy_eV_per_atom": -0.636, "structure_is_from": "OQMD"}, {"formula": "BaAl4", "space_group": "I4/mmm", "share_of_atoms": 0.25, "formation_energy_eV_per_atom": -0.28, "structure_is_from": "the Materials Project"}, {"formula": "BaGaAl", "space_group": "P4/nmm", "share_of_atoms": 0.225, "formation_energy_eV_per_atom": -0.458, "structure_is_from": "Alexandria"}, {"formula": "BaGaAl3", "space_group": "I4mm", "share_of_atoms": 0.125, "formation_energy_eV_per_atom": -0.362, "structure_is_from": "Alexandria"}], "energy_above_that_mixture_meV_per_atom": 80}, "structure": {"cell": {"a": 6.621, "c": 18.742}, "sites": [["Ba", "6c", 0, 0, 0.2036], ["Pd", "3a", 0, 0, 0], ["Ga", "3b", 0, 0, 0.5], ["Al", "18h", 0.1313, 0.8687, 0.6215]], "relaxed_in": "r²SCAN", "before_relaxation": {"source": "a calculated one from the Alexandria database", "space_group": "C2/m", "cell": {"a": 11.493, "b": 6.677, "c": 7.299, "beta": 120.41}, "sites": [["Ba", "4i", 0.2046, 0, 0.6125], ["Pd", "2a", 0, 0, 0], ["Ga", "2d", 0, 0.5, 0.5], ["Al", "4i", 0.2465, 0, 0.1385], ["Al", "8j", 0.0571, 0.302, 0.8639]]}}, "notes_on_the_results": {"notes": ["The crystal's relaxation began in space group C2/m with 10 atoms in the primitive cell, and ended within 0.03 Å of the higher symmetry of space group R-3m.", "The formation energy is relative to bcc Ba, fcc Pd (ferromagnetic in r²SCAN, unlike the real metal; the moments lower that metal by about 10 meV per Pd atom), α-Ga and fcc Al.", "No moments survive from a start with parallel spins."]}, "run_times": {"relaxation_and_ground_state": ["The learned potential PET-MAD, first guess at the structure, which DFT may not use (10 atoms): 13 s on 4 vCPUs (AMD EPYC).", "r²SCAN single point, 2 runs (10 atoms): 8 s (135 k-points, light settings) and 17 s (48 k-points, spin-polarised) on 4 vCPUs (Intel Xeon).", "r²SCAN single point (10 atoms, 135 k-points, spin-polarised, light settings): 8 s on 16 vCPUs (Intel Xeon).", "r²SCAN relaxation, 2 runs (10 atoms): 22 s (160 k-points, 6 steps) and 27 s (384 k-points, 4 steps) on 16 vCPUs (Intel Xeon).", "r²SCAN single point with band energies (10 atoms, 192 k-points, bands at 271 k-points): 15 s on 16 vCPUs (Intel Xeon).", "Together these used 22 vCPU-minutes."]}}